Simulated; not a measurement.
{"layers_of": "tmm", "formula": "C4H6", "series": "Only the coverage changes.", "abbreviations": {"tmm": "trimethylenemethane, C4H6"}, "face": "RuAl(100)", "about": "Part of a network of reactions for the thermal atomic layer deposition of RuAl on itself. The slab was cut from the crystal at rev-vdW-DF2's lattice (a = 2.993 Å), and is 8.8 Å thick, with its lowest 57% of atoms held and Al outermost. In rev-vdW-DF2 it had the lowest surface energy of 8 endings of 5 low-index faces that aren't polar, each in its smallest cell, at chemical potentials midway between those of the film's equilibria with its two neighbouring solids. In rev-vdW-DF2's tests of this slab with Cl, CO and an adatom, a finer k-mesh than the energies' moved an energy of adsorption by up to 0.02 eV (0.9%), a wider cell (where the site was the same) by 0.02 eV (0.9%), and more held layers by 0.02 eV (1.2%), where the percentages are of those energies' mean size.", "method": "Plane-wave PAW DFT in our DFT code. rev-vdW-DF2 made the structures and vibrations, from starts that learned potentials proposed, and r²SCAN+rVV10, optB88-vdW and RPBE are single points on those structures. optB88-vdW is close kin to rev-vdW-DF2, so their agreement shows little. RPBE has no dispersion, so it binds large fragments too weakly, to the slab and to each other. A star marks what is adsorbed. Energies are electronic, with no zero-point energy unless they say so. PET-MAD ran with D3 dispersion. The slab is Al48Ru36, with its lowest 48 atoms held, in a cell of 1.07 nm² by 27.5 Å, with a dipole correction. Its k-mesh is 2×2 shifted for structures and 3×3 for energies, which are extrapolated from a Gaussian smearing of 0.2 eV. Each energy had a search for lower electronic states. rev-vdW-DF2's also tested for a magnet, and the other methods have spin only where it found one. Each layer is the lowest that was found with every copy whole and touching the slab, and with no atom of the slab over about 1.8 Å from its site. It has to repeat with the cell, so an order that doesn't fit is missed. Copies may not come within bonding distance, of about 1.25 single bonds, except by metal, Si or B atoms, or as bare P. Nothing here tests a layer against breaking up, or against a compound of the film.", "known_errors": ["Against 9 binding energies of H, O and small molecules on Ru, Rh and Ir, derived from measurements, the mean absolute error was 0.33 eV (29% of the mean size) in rev-vdW-DF2, 0.49 (43%) in r²SCAN+rVV10, 0.33 (29%) in optB88-vdW and 0.29 (25%) in RPBE. In rev-vdW-DF2, all of them were too strong. RPBE's error is mostly that of NH₃ and two alkanes, which it binds too weakly or not at all. In rev-vdW-DF2, 7 differences between them of over 0.2 eV (0.61 on average) were 25% off, and 100% had the right sign. So rev-vdW-DF2 missed our pass mark (0.2 eV and 25%, with differences under 50% off and 85% right in sign). Trends between faces are barely tested. No measured case had a halogen, a precursor or a large ligand, or was on Mo or a compound.", "Against the 7 densest layers seen in vacuum on Ru and Rh, the mean absolute error was 0.10 of a layer (17% of the mean size) in rev-vdW-DF2, 0.14 (23%) in r²SCAN+rVV10, 0.10 (17%) in optB88-vdW and 0.08 (14%) in RPBE. Ours end where one more molecule binds by under 30 kT, partly at assumed temperatures, and Cl's and Br's were 56% and 31% too dense in rev-vdW-DF2, though slow sticking may limit the measured ones. Against 2 measured falls of binding with coverage on Ru, the mean absolute error was 0.18 eV (41% of the mean size) in rev-vdW-DF2, 0.15 (34%) in r²SCAN+rVV10, 0.18 (40%) in optB88-vdW and 0.07 (16%) in RPBE. So rev-vdW-DF2 met our pass mark (20% in the layers, and 0.2 eV and 50% in the falls). No measured case was of a large ligand, or on Mo or a compound.", "For 42 random fragments and faces, a search twice as long from another seed differed by 0.010 eV a copy on average over 216 counts (4% of their mean change with coverage), and 0.24 at worst, where no atom of the slab had moved by over 0.8 Å. Where one had, it was 0.037 eV a copy on average over 69 counts (11% of their mean change with coverage), and 0.23 at worst.", "In 54 random cases with no spin in the narrower cells, VASP's r²SCAN+rVV10 gave the changes in a copy's mean energy with coverage within 0.011 eV of this program's on average (2.4% of their mean size), and 0.05 eV at worst."], "search": "At each count the learned potential PET-MAD began 80 to 96 relaxations, of ordered and random arrangements and of changes to the lowest. Another learned potential also ranked the lowest, with short anneals. DFT relaxed up to 4 of each count, and a lower one may exist.", "reaction": "4 CH4(g) → tmm* + 5 H2(g)", "how_to_read": "A further copy's energy is the mean for those added since the row before. Structures have z from the clean slab's highest atom, and leave out H. Distances between copies leave out H.", "clean_face_in_rev-vdW-DF2": {"sides_Å": [[10.79, 0.0], [-4.15, 9.96]], "repeats_of_its_smallest_cell": 12, "work_function_eV": 3.36, "highest_atoms_Å": "Ru 2.91 7.06 -1.26; Ru 5.40 5.40 -1.26; Ru 7.89 3.74 -1.26; Ru -1.25 6.23 -1.26; Ru 1.25 4.57 -1.26; Ru 3.74 2.91 -1.26; Ru 6.23 1.25 -1.26; Ru 4.57 9.55 -1.26; Ru -0.42 2.08 -1.26; Ru 2.08 0.42 -1.26; Ru 0.42 8.72 -1.26; Ru 7.06 7.89 -1.26; Al 2.49 9.13 0.00; Al 4.98 7.47 0.00; Al 7.47 5.81 0.00; Al -1.66 8.30 0.00; Al 0.83 6.64 0.00; Al 3.32 4.98 0.00; Al 5.81 3.32 0.00; Al 8.30 1.66 0.00; Al -0.83 4.15 0.00; Al 1.66 2.49 0.00; Al 4.15 0.83 0.00; Al 0.00 0.00 0.00"}, "layers": [{"copies": 1, "per_nm²": 0.9, "each_further_copy_eV": {"rev-vdW-DF2": 2.56, "r²SCAN+rVV10": 3.14, "optB88-vdW": 2.43, "RPBE": 3.7, "range": "1.27 eV, 43% of their mean size (0.71 eV without RPBE)", "signs": "agree"}, "in_rev-vdW-DF2": {"copies_by_their_bonds": {"C to 1 Al (×3)": 1}, "bonds_to_the_slab_Å": {"C–Al": "2.13 to 2.16"}, "mean_bader_charge_e": -1.56, "work_function_eV": 3.59, "largest_move_of_a_slab_atom_Å": 0.28, "structure_Å": "C 4.98 7.54 2.29; C 4.69 8.93 2.38; C 3.30 9.35 2.28; C 5.80 9.86 2.28"}}, {"copies": 2, "per_nm²": 1.9, "each_further_copy_eV": {"rev-vdW-DF2": 2.49, "r²SCAN+rVV10": 3.02, "optB88-vdW": 2.34, "RPBE": 3.73, "range": "1.39 eV, 48% of their mean size (0.68 eV without RPBE)", "signs": "agree"}, "mean_of_all_copies_eV": {"rev-vdW-DF2": 2.52, "r²SCAN+rVV10": 3.08, "optB88-vdW": 2.38, "RPBE": 3.72}, "in_rev-vdW-DF2": {"copies_by_their_bonds": {"C to 1 Al (×3)": 2}, "bonds_to_the_slab_Å": {"C–Al": "2.13 to 2.16"}, "to_the_nearest_other_copy_Å": "4.18", "mean_bader_charge_e": -1.55, "work_function_eV": 3.76, "largest_move_of_a_slab_atom_Å": 0.28, "structure_Å": "C 4.98 7.52 2.26; C 4.70 8.92 2.37; C 3.31 9.34 2.28; C 5.81 9.85 2.28; C -0.78 4.17 2.26; C 0.62 4.44 2.37; C 1.54 3.33 2.28; C 1.05 5.82 2.28"}}, {"copies": 3, "per_nm²": 2.8, "each_further_copy_eV": {"rev-vdW-DF2": 2.6, "r²SCAN+rVV10": 3.13, "optB88-vdW": 2.44, "RPBE": 3.99, "range": "1.55 eV, 51% of their mean size (0.69 eV without RPBE)", "signs": "agree"}, "mean_of_all_copies_eV": {"rev-vdW-DF2": 2.55, "r²SCAN+rVV10": 3.1, "optB88-vdW": 2.4, "RPBE": 3.81}, "in_rev-vdW-DF2": {"copies_by_their_bonds": {"C to 1 Al (×3)": 3}, "bonds_to_the_slab_Å": {"C–Al": "2.13 to 2.17"}, "to_the_nearest_other_copy_Å": "3.69", "mean_bader_charge_e": -1.53, "work_function_eV": 3.92, "largest_move_of_a_slab_atom_Å": 0.26, "structure_Å": "C -0.90 4.21 2.27; C -1.12 5.61 2.35; C -2.48 6.10 2.25; C 0.04 6.50 2.27; C 4.08 0.88 2.27; C 3.87 2.29 2.35; C 2.50 2.78 2.25; C 5.02 3.17 2.27; C 4.91 7.52 2.27; C 4.70 8.93 2.35; C 3.33 9.42 2.25; C 5.85 9.81 2.27"}}, {"copies": 4, "per_nm²": 3.7, "each_further_copy_eV": {"rev-vdW-DF2": 4.46, "r²SCAN+rVV10": 4.94, "optB88-vdW": 4.34, "RPBE": 6.65, "range": "2.31 eV, 45% of their mean size (0.60 eV without RPBE)", "signs": "agree"}, "mean_of_all_copies_eV": {"rev-vdW-DF2": 3.03, "r²SCAN+rVV10": 3.56, "optB88-vdW": 2.89, "RPBE": 4.52}, "in_rev-vdW-DF2": {"copies_by_their_bonds": {"C to 1 Al (×3)": 4}, "bonds_to_the_slab_Å": {"C–Al": "2.13 to 2.17"}, "to_the_nearest_other_copy_Å": "3.35", "mean_bader_charge_e": -1.51, "work_function_eV": 4.08, "largest_move_of_a_slab_atom_Å": 0.26, "structure_Å": "C -3.24 9.93 2.23; C -1.82 9.65 2.29; C -0.78 10.66 2.21; C -1.44 8.30 2.20; C 4.23 4.95 2.23; C 5.65 4.67 2.29; C 6.69 5.68 2.21; C 6.03 3.32 2.20; C 2.40 9.34 2.20; C 3.80 9.51 2.29; C 4.60 8.30 2.23; C 4.33 10.85 2.21; C -0.92 4.36 2.20; C 0.48 4.53 2.29; C 1.01 5.87 2.21; C 1.28 3.32 2.23"}}, {"copies": 5, "per_nm²": 4.7, "each_further_copy_eV": {"rev-vdW-DF2": 7.03, "r²SCAN+rVV10": 7.88, "optB88-vdW": 6.74, "RPBE": 8.19, "range": "1.45 eV, 19% of their mean size (1.14 eV without RPBE)", "signs": "agree"}, "mean_of_all_copies_eV": {"rev-vdW-DF2": 3.83, "r²SCAN+rVV10": 4.42, "optB88-vdW": 3.66, "RPBE": 5.25}, "in_rev-vdW-DF2": {"copies_by_their_bonds": {"C to 1 Al (×2)": 4, "C to 1 Al (×3)": 1}, "bonds_to_the_slab_Å": {"C–Al": "2.01 to 2.13"}, "to_the_nearest_other_copy_Å": "3.17 to 3.20", "mean_bader_charge_e": -1.34, "work_function_eV": 5.01, "largest_move_of_a_slab_atom_Å": 0.3, "structure_Å": "C 8.48 1.57 2.29; C 9.37 0.55 2.91; C 10.64 0.21 2.22; C 9.02 -0.02 4.09; C 0.36 2.86 4.16; C 0.65 3.30 2.92; C 1.81 2.74 2.17; C -0.23 4.31 2.27; C -3.09 5.93 2.23; C -2.58 7.14 2.92; C -3.10 7.54 4.10; C -1.48 7.91 2.27; C 4.27 2.57 4.15; C 4.85 2.31 2.95; C 5.68 3.36 2.27; C 4.70 0.99 2.28; C 4.84 7.34 2.13; C 3.44 7.14 2.22; C 2.55 8.28 2.15; C 2.98 5.77 2.16"}}, {"copies": 6, "per_nm²": 5.6, "each_further_copy_eV": {"rev-vdW-DF2": 7.95, "r²SCAN+rVV10": 8.64, "optB88-vdW": 7.88, "RPBE": 10.08, "range": "2.20 eV, 25% of their mean size (0.76 eV without RPBE)", "signs": "agree"}, "mean_of_all_copies_eV": {"rev-vdW-DF2": 4.52, "r²SCAN+rVV10": 5.12, "optB88-vdW": 4.36, "RPBE": 6.06}, "in_rev-vdW-DF2": {"copies_by_their_bonds": {"C to 1 Al (×2)": 6}, "bonds_to_the_slab_Å": {"C–Al": "2.03 to 2.07"}, "to_the_nearest_other_copy_Å": "2.86", "mean_bader_charge_e": -1.21, "work_function_eV": 4.77, "largest_move_of_a_slab_atom_Å": 0.23, "structure_Å": "C -1.00 8.35 2.19; C -0.23 7.33 2.92; C 0.91 6.67 2.22; C -0.55 7.00 4.20; C 3.99 5.03 2.19; C 4.75 4.01 2.92; C 5.89 3.35 2.22; C 4.43 3.68 4.20; C 8.97 1.71 2.19; C 9.73 0.69 2.92; C 10.87 0.03 2.22; C 9.41 0.36 4.20; C 4.70 7.98 2.11; C 3.50 8.29 2.87; C 3.27 7.77 4.11; C 2.58 9.29 2.24; C 3.87 1.34 2.11; C 2.67 1.65 2.87; C 2.44 1.13 4.11; C 1.75 2.65 2.24; C -2.54 4.45 4.11; C -2.31 4.97 2.87; C -3.23 5.97 2.24; C -1.11 4.66 2.11"}}], "denser_layers": "The search stopped once further copies bound over 3.5 eV more weakly than a lone one on PET-MAD. Beyond 4 in the cell further copies bind over 3.5 eV more weakly than a lone one in rev-vdW-DF2, so those rows are forced packings. A real layer may saturate well before that.", "whether_the_methods_agree_on_further_copies": {"margin_eV": 0.05, "on_each_member's_sign": {"agree": 6, "disagree": 0}, "on_each_pair's_order": {"agree": 13, "disagree": 0, "too_close_to_tell": 2}}, "run_times": ["a search for a fragment's layers with the learned potential PET-MAD (144 atoms): 2,945 s on 16 vCPUs (AMD EPYC).", "anneals by molecular dynamics, and relaxations with a learned potential, and not DFT, 6 runs (94 to 144 atoms): 141 to 177 s each on one shared H100.", "relaxations with a learned potential, and not DFT, 6 runs (94 to 144 atoms): 1 to 2 s each on one shared H100.", "rev-vdW-DF2 relaxation of a slab in our DFT code, 19 runs (84 to 144 atoms): 28 to 195 s each on 16 vCPUs (AMD EPYC).", "rev-vdW-DF2 single point on a slab in our DFT code, with a search for lower electronic states, 8 runs (84 to 144 atoms): 16 to 391 s each on 16 vCPUs (AMD EPYC).", "r²SCAN+rVV10 single point on a slab in our DFT code, with a search for lower electronic states, 7 runs (84 to 144 atoms): 105 to 239 s each on 16 vCPUs (AMD EPYC).", "optB88-vdW single point on a slab in our DFT code, with a search for lower electronic states, 7 runs (84 to 144 atoms): 30 to 66 s each on 16 vCPUs (AMD EPYC).", "RPBE single point on a slab in our DFT code, with a search for lower electronic states, 7 runs (84 to 144 atoms): 25 to 53 s each on 16 vCPUs (AMD EPYC)."]}